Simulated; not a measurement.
{"material": "amorphous Si₅₅B₂₉H₁₁C₅ at 2.268 g/cm³", "family": "covalent amorphous films", "design": {"base": "Si", "second": "C", "second_percent": 5, "third": "B", "third_percent": 29, "fourth": "H", "fourth_percent": 11, "packing": 98}, "nominal_atomic_percent": {"B": 29.0, "C": 5.0, "H": 11.0, "Si": 55.0}, "method": "Learned potentials (NEPs) cooled 6 melts of about 109 atoms (starting temperature 2400 to 2500 K) at 5.2 to 5.5 K/ps, at the design's density. Of several coolings of each, the amorphous one of lowest energy was annealed by the learned potential PET-MAD. The amorphous ones were 6 from NEP89. r²SCAN+rVV10 then relaxed each glass's atoms at 0 K. Springs hindered gas molecules from forming while it was hot, and where there is Si they also hinder any O from bonding to C or H. The density is an input. So fast a quench leaves far more dangling bonds than a real film has, and the composition may really crystallise or unmix. VASP then calculated the cells in r²SCAN+rVV10 at one k-point, without spin. A learned potential proposes how the ions follow a strain or a field, and directions in which it slides are pinned. That can leave one cell's modulus a fifth too high. The moduli are Voigt's averages, an upper bound. Neighbours are counted within 0.4 Å of the sum of their covalent radii but not across four-membered rings, and their means are over the atoms other than hydrogen. The mean bond length averages each kind of bond's median, and leaves out bonds to hydrogen. The formation energy is from the elements' crystals and molecules, with no correction. The electrons' responses are plain r²SCAN's. The spectrum is of independent electrons on a finer mesh, with the empty bands raised by HSE06's shift. The index is at 633 nm, from ε∞ in a finite field, with that spectrum's dispersion.", "check_against_measurements": {"summary": "Against measurements on deposited films, at their measured densities, this method's mean error, and its root-mean-square error in a change, were: Young's modulus 15% high and 31% (9 cases, and 4 with no value); index 31% high and 76% (10 cases, and 7 with no value); dielectric constant κ 4% low and 23% (13 cases, and 1 with no value). Over amorphous materials of all sorts, they were 1% high and 2% for 50 bond lengths, and 1% high and 13% for 53 coordination numbers. The index did no better than predicting no change. No formation energy or thermal conductivity was compared.", "properties": {"Young's modulus": {"bar": "missed, with an error in a change of 31%, against a bar of 22% and 143% for predicting no change", "least_change_taken_as_resolved": "37%"}, "dielectric constant κ": {"bar": "missed, with an error in a change of 23%, against a bar of 15% and 40% for predicting no change", "least_change_taken_as_resolved": "27%"}, "mean bond length": {"bar": "missed, with an error in a change of 2.7% among films, against a bar of 2% and 22% for predicting no change", "least_change_taken_as_resolved": "4%"}, "mean coordination number": {"bar": "missed, with an error in a change of 13% (15% among films), against a bar of 10% and 69% for predicting no change", "least_change_taken_as_resolved": "17%"}}, "failed": {"refractive index": "an error in a change of 76%, against a bar of 3.5% and 18% for predicting no change"}}, "density_g_per_cm3": {"mean": 2.268, "standard_error": 0.0, "cells": 6}, "youngs_modulus_gpa": {"mean": 130.379, "standard_error": 3.281, "cells": 6}, "mean_coordination": {"mean": 4.412, "standard_error": 0.03, "cells": 6}, "mean_bond_length_angstrom": {"mean": 2.102, "standard_error": 0.005, "cells": 6}, "formation_energy_ev_per_atom": {"mean": 0.265, "standard_error": 0.011, "cells": 6}, "pressure_gpa": {"mean": -0.5, "standard_error": 0.326, "cells": 6}, "neighbours": {"B": {"B": {"number": 2.853, "median_distance_angstrom": 1.77}, "C": {"number": 0.242, "median_distance_angstrom": 1.581}, "H": {"number": 0.311, "median_distance_angstrom": 1.21}, "Si": {"number": 1.668, "median_distance_angstrom": 2.054}}, "C": {"B": {"number": 1.394, "median_distance_angstrom": 1.581}, "C": {"number": 0.182, "median_distance_angstrom": 1.381}, "H": {"number": 0.333, "median_distance_angstrom": 1.102}, "Si": {"number": 1.939, "median_distance_angstrom": 1.898}}, "H": {"B": {"number": 0.819, "median_distance_angstrom": 1.21}, "C": {"number": 0.153, "median_distance_angstrom": 1.102}, "Si": {"number": 0.194, "median_distance_angstrom": 1.632}}, "Si": {"B": {"number": 0.881, "median_distance_angstrom": 2.054}, "C": {"number": 0.178, "median_distance_angstrom": 1.898}, "H": {"number": 0.039, "median_distance_angstrom": 1.632}, "Si": {"number": 3.017, "median_distance_angstrom": 2.369}}}, "notes_on_the_results": {"remarks": ["Cell 1 gave no response to a field. Its gap in r²SCAN is under 0.25 eV, which is too narrow for a finite field.", "Cell 2 gave no response to a field. Its ε∞ was very uneven or far too large, as a level in the gap can make it, and is left out.", "Cell 3 gave no response to a field. Its ε∞ was very uneven or far too large, as a level in the gap can make it, and is left out.", "Cell 4 gave no response to a field. Its gap in r²SCAN is under 0.25 eV, which is too narrow for a finite field.", "HSE06's highest filled and lowest empty levels at Γ, which may be a defect's, lie 0.33, 0.58, 0.62, 0.27 eV apart in the cells. It puts the six levels on each side of the gap 0.35 eV further apart, on average, than r²SCAN does."]}, "run_times": ["melt and quenches on learned NEPs in LAMMPS, and an anneal on PET-MAD-S 1.6, 6 runs (105 to 111 atoms): 3,673 to 6,217 s each on 4 vCPUs (AMD EPYC, Intel Xeon).", "r²SCAN+rVV10 relaxation in VASP, 6 runs (105 to 111 atoms): 377 to 808 s each on 16 vCPUs (AMD EPYC, Intel Xeon).", "r²SCAN response to a field in VASP, with no result, 2 runs: 36 to 56 s each on 16 vCPUs (Intel Xeon).", "r²SCAN+rVV10 elastic constants in VASP, 6 runs (105 to 111 atoms): 533 to 1,188 s each on 16 vCPUs (AMD EPYC).", "HSE06 levels in VASP, 4 runs (109 to 111 atoms): 69 to 164 s each on 16 vCPUs (AMD EPYC).", "r²SCAN optical spectrum in VASP, 4 runs (109 to 111 atoms): 200 to 512 s each on 16 vCPUs (AMD EPYC, Intel Xeon).", "r²SCAN response to a field in VASP, 2 runs (109 to 111 atoms): 891 to 1,443 s each on 16 vCPUs (AMD EPYC, Intel Xeon).", "r²SCAN+rVV10 force constants in VASP, 2 runs (109 to 111 atoms): 381 to 618 s each on 16 vCPUs (AMD EPYC)."]}